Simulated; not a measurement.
{"formula": "Rb2Tl3OsO6", "space_group": "C2/m", "property": "magnetic ground state among collinear orders", "method": {"name": "r²SCAN", "program": "dft", "known_error": "On oxides and halides that come out as metals without a U in our tests, it told rightly whether a magnet has a net moment or is an antiferromagnet in 25 of 44, and gave moments to 32 of 38 that have no magnetic order. Its competing phases and elements may have used any of our builds. Put on one zero, their energies agreed within 0.13 meV per atom in nine of ten, but about one magnetic run in fifty ended in another state."}, "notes": ["The moments are spins alone, and a site's is that within a sphere whose radius is about 0.4 of its atom's shortest bond. That holds only a third to three quarters of a 4d or 5d ion's spin.", "The values with spin–orbit coupling rest on a further run, with no atom moved and the spins started along c. All the others leave it out.", "The polarisation is averaged over about 0.1 eV.", "Without a U, r²SCAN can turn an insulating oxide or halide with moments into a metal.", "The magnetic orders were compared without spin–orbit coupling, which is strong on Os, and can change which is lowest.", "r²SCAN can give a metal moments that are too large, or that the real one lacks, and can choose the wrong order."], "caution": "Some of these results are doubtful; see the notes after them.", "structure": {"cell": {"a": 6.542, "b": 11.911, "c": 6.08, "beta": 108.55}, "sites": [["Rb", "4g", 0, 0.1738, 0], ["Tl", "2c", 0, 0, 0.5], ["Tl", "4h", 0, 0.3517, 0.5], ["Os", "2b", 0, 0.5, 0], ["O", "4i", 0.3331, 0, 0.2211], ["O", "8j", 0.1792, 0.3893, 0.1821]], "relaxed_in": "r²SCAN", "starting_structure": "a calculated one from the Alexandria database"}, "values": {"magnetic_order": "ferromagnetic", "kind_of_order_is_decided_in_this_method": true, "net_moment_μB_per_formula_unit": 1.0, "magnetisation_T": 0.052, "site_moments_μB": {"Os": 0.45}, "spin_polarisation_at_fermi_level_percent": 100, "whole_band_gap_of_the_insulating_spin_eV": 1.15, "with_spin_orbit": {"sizes_of_spin_moments_μB": {"Os": 0.42}, "net_spin_moment_μB_per_formula_unit": 0.93}, "without_it_on_the_same_k_points": {"sizes_of_spin_moments_μB": {"Os": 0.45}, "net_spin_moment_μB_per_formula_unit": 1.0}, "list_of_orders": [{"order": "parallel spins", "energy_meV_per_magnetic_atom": 0}, {"order": "spins opposed in none of the Os–Os pairs at 6.08 Å, all at 6.54 Å and half at 6.79 Å", "energy_meV_per_magnetic_atom": 5.6}, {"order": "spins opposed in none of the Os–Os pairs at 6.08 Å, none at 6.54 Å and half at 6.79 Å", "energy_meV_per_magnetic_atom": 9.0}, {"order": "spins opposed in none of the Os–Os pairs at 6.08 Å, none at 6.54 Å and all at 6.79 Å", "energy_meV_per_magnetic_atom": 18.0}, {"order": "spins opposed in all of the Os–Os pairs at 6.08 Å, all at 6.54 Å and half at 6.79 Å (0.3 μB on Os)", "energy_meV_per_magnetic_atom": 50}]}, "ground_state": {"method": "r²SCAN", "program": "dft", "energy_above_hull_meV_per_atom": 36}, "notes_on_the_results": {"notes": ["By their coarse meshes of k-points, the list's energies can be several meV off.", "This is the lowest state found from eight collinear starts. The list's distances and energies, per Os, are from rougher runs with fewer k-points, on the structure relaxed from parallel spins. With the full k-points, and relaxed only where that promised a gain, the best other state lies 4.9 meV per Os higher. The list leaves out further states, from +53 up.", "The ground state's Fermi level lies about 0.5 eV above a gap of about 0.5 eV, with 1 electron between them for every 12 atoms. It is a half-metal, with its gap in the minority spin."]}}